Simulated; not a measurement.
{"formula": "Sr2MgAg7", "space_group": "P-4m2", "property": "plasma frequency and Fermi velocity", "method": {"name": "r²SCAN", "program": "The DFT code and BoltzTraP2 26.3.1", "known_error": "In our tests on 28 metals, its plasma frequencies missed the measured ones by 13% in the median and were mostly too high, most of all in the magnets Fe and FeSn, at 1.7 and 2.6 times the measured."}, "notes": ["BoltzTraP2 interpolated the bands from 576 irreducible k-points. The sums over the Fermi surface are at 300 K, without spin–orbit coupling. The plasma frequency is Drude's, unscreened. All electrons are taken to have one mean free path λ, which isn't calculated. Correlations that make electrons heavier are left out."], "values": {"plasma_frequency_eV": 5.01, "rms_fermi_velocity_1e5_m_per_s": 6.96, "resistivity_times_mean_free_path_1e-16_ohm_m2": 15.4, "lowest_plasma_frequency_eV": 4.76, "highest_plasma_frequency_eV": 5.48, "resistivity_times_mean_free_path_along_best_axis_1e-16_ohm_m2": 13.4, "resistivity_times_mean_free_path_along_worst_axis_1e-16_ohm_m2": 16.6}, "structure": {"cell": {"a": 4.299, "c": 12.648}, "sites": [["Sr", "2g", 0, 0.5, 0.259], ["Mg", "1a", 0, 0, 0], ["Ag", "1b", 0.5, 0.5, 0], ["Ag", "1c", 0.5, 0.5, 0.5], ["Ag", "1d", 0, 0, 0.5], ["Ag", "2g", 0, 0.5, 0.6403], ["Ag", "2g", 0, 0.5, 0.8564]], "relaxed_in": "r²SCAN", "starting_structure": "a calculated one from the Alexandria database"}, "ground_state": {"method": "r²SCAN", "program": "dft", "energy_above_hull_meV_per_atom": 66, "magnetic_order": "none"}, "notes_on_the_results": {"notes": ["The plasma frequency is 4.76 eV in the ab plane and 5.48 along c, with a root mean square of 5.01. On their own k-mesh, these sums have 0.46 states per eV and atom at the Fermi level.", "The resistivity times λ is 16.6 × 10⁻¹⁶ Ω m² in the ab plane and 13.4 along c, with a harmonic mean of 15.4."]}, "run_times": {"this_property": ["r²SCAN single point with band energies (10 atoms, 196 k-points, bands at 45 k-points): 23 s on 4 vCPUs (AMD EPYC).", "r²SCAN single point with band energies, 6 runs (10 atoms, 196 k-points): from 25 s (bands at 216 k-points) to 43 s (bands at 98 k-points) on 16 vCPUs, summing to 3.5 min.", "BoltzTraP2, band interpolation and Boltzmann transport, 4 runs (10 atoms): from 14 s (9 bands, 45 irreducible k-points) to 25 s (10 bands, 216 irreducible k-points) on 4 vCPUs (AMD EPYC), summing to 74 s.", "Together these used 63 vCPU-minutes."]}}